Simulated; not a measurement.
{"stack_from_the_bottom_up": "Rh(111) | one sheet of h-BN | Rh(111)", "subject": "The electrical resistance and the adhesion of a thin crystalline layer between two conductors, as at the floor of a via in a chip's wiring.", "series": ["Conductors on both sides of one sheet of h-BN (what changes is the conductor, and with it the match of the lattices)", "Liners between two crystals of Rh(111) (what changes is the liner, which is one sheet, a film of about 1 nm, or a few such films)"], "method": {"structure": "Plane-wave PAW r²SCAN+rVV10 in our DFT code, at 0 K, with a smooth cutoff centred on 510 eV and no spin–orbit coupling. The slab has 162 atoms and 84 Å², with vacuum beyond it and a dipole correction. Its crystals share one plane lattice, at which each bulk was relaxed along the normal. Each lead's outer planes keep that bulk's spacing, and the upper ones move as one block. The rest was relaxed with 12 k-points in the plane and 0.2 eV of Gaussian smearing, without spin.", "search": "The learned potentials PET-MAD-XS and PET-MAD proposed forms, in 360 relaxations and short anneals. Those varied each crystal's translation and twin, and the number of each lead's atoms at its face (by whole formula units), which come from or go to its bulk. 2 of 2 independent searches ended within 0.01 J/m² of PET-MAD's lowest. r²SCAN+rVV10 relaxed 5 forms, and the lowest that kept both leads' crystals whole is given. The faces, their terminations and orientation, and the repeat were chosen, and not searched. The interfaces were kept sharp, so mixing and reaction weren't tried.", "resistance": "Landauer transmission at zero bias between two semi-infinite perfect crystals, from plane-wave PAW DFT in our DFT code, in r²SCAN, PBEsol and LAK (the meta-GGA of Lebeda, Aschebrock and Kümmel), all on one structure. The junction's potential comes from a slab of 292 atoms, with about 15 Å or more of each crystal, k-points that span 38 Å or more, a Gaussian smearing of 0.1 eV and no search for lower electronic states. Each crystal's potential comes from a bulk run of its own. The plane waves fade out smoothly around 510 eV in r²SCAN, 480 eV in PBEsol and 570 eV in LAK. The conductance per area, G, is averaged over the electrons' energies at 300 K, with the atoms at rest, and is summed over 74 inequivalent k-points in r²SCAN, on a fixed mesh of 12×12. With G₁ and G₂ the perfect crystals' ballistic conductances, the specific resistance is 1/G − (1/G₁ + 1/G₂)/2, a formula that takes the arriving electrons' directions to be randomised. 1 fΩ m² is 10⁻¹⁵ Ω m².", "adhesion": "The work of adhesion parts two materials. A bare lead is left with a perfect, pure face, for which any atoms come from or go to its bulk, and a film stays on its other side. The stack has the same layers from both ends, so only its upper side was parted. Each half keeps the stack's plane lattice, and was shaken and relaxed by r²SCAN+rVV10, with no search for reconstructions. The energies are single points with 22 k-points and 0.15 eV of smearing, extrapolated to none, each with a search for lower electronic states, which tries other magnetic orders in r²SCAN+rVV10 only. rev-vdW-DF2 and vdW-DF-cx use r²SCAN+rVV10's structures, scaled evenly to their own mean volume of the two leads."}, "checks_and_errors": {"resistance": "This method missed its lab check. On sharp joins of 27 pairs of elemental metals, the main method differed from the resistances measured in cold, mostly sputtered multilayers by a factor of 1.8 on average, with 16 too high, and several off by over threefold. A magnet counted by a quarter of the sum of its two spins' resistances. Without the 4 pairs that mix most in those samples the mean factor was 1.6. Where two pairs' measurements differ by over 75%, it ordered them rightly 83% of the time. Through a layer of h-BN it was many orders of magnitude under the one measurement, whose transferred sheet may not have been in clean contact. We found no usable measurement for a conducting liner, a residue or a compound's join. As a second code, SIESTA with TBtrans repeated 88 of our smaller junctions in PBEsol, on the same structures and by the same formula. Of those, 53 had a liner or residue, and 81 were drawn at random. It gave no result on 2 more. It hadn't finished 2 more. Our DFT code's whole resistance differed from SIESTA's by a median 1.9%, and by at most 17%.", "adhesion": "Works of adhesion missed our lab check, on 12 similar pairs, nearly all with Cu. Clean cells at 0 K differed from the measurements, most of which were made hot, by 99% of their size on average (10 too high).", "our_tests_of_these_stacks": "In 12 stacks, longer leads with refined k-points moved the resistance by under 4%, but by 9% through graphene. In eight, denser k-points moved the work by under 1%. Relaxing 4 Å more of each lead moved the work by up to 3%, and the resistance by up to 4% in six joins and by 5, 9 and 21% through three crystalline films. In 11 such stacks drawn at random, a search of twice the effort from another seed found a form over 0.01 J/m² lower once, by 0.08 J/m². The match matters more: Mo(001) | TiN(001) | Mo(001) had about three times the resistance and twice the adhesion with Mo[100] along TiN[110], atom for atom, as with their cube axes aligned, at 8:9 cells.", "limits": "The film has no vacancies or grain boundaries, and its atoms are at rest, so it lacks a real film's own resistivity, and its resistance needn't rise with its thickness. A real liner is often amorphous, off its formula or oxidised. A small repeat has no widely spaced misfit dislocations, and fixes the crystals' orientation and strain."}, "layers_in_r²SCAN+rVV10": {"lower Rh": {"crystal": "fcc", "surface_cells": 13, "principal_strains_in_the_plane_percent": [1.8, 1.8], "strain_along_the_normal_percent": -0.9}, "h-BN": {"crystal": "h-BN", "surface_cells": 16, "principal_strains_in_the_plane_percent": [-1.7, -1.7], "height_from_its_lowest_atom_to_its_highest_A": 1.2, "mean_and_largest_distance_of_an_atom_from_its_crystal's_site_A": [0.32, 0.66], "least_angle_between_its_closest_rows_(zigzag_in_the_sheet)_and_those_of_the_crystal_below_deg": 14}, "upper Rh": {"crystal": "fcc", "surface_cells": 13, "principal_strains_in_the_plane_percent": [1.8, 1.8], "strain_along_the_normal_percent": -0.9, "least_angle_between_its_closest_rows_(zigzag_in_the_sheet)_and_those_of_the_crystal_below_deg": 14, "orientation": "the lower lead's"}, "atoms_added_to_the_lower_and_the_upper_lead's_perfect_face": [0, 0]}, "resistance": {"by_method": {"r²SCAN": {"specific_resistance_fOhm_m2": 2.08, "conductance_per_fOhm_m2": 0.3942, "perfect_crystal's_ballistic_conductance_per_fOhm_m2": 2.19, "percent_of_channels_reflected": 82.0, "change_in_the_resistance_on_every_other_k_point_percent": 0.5}, "PBEsol": {"specific_resistance_fOhm_m2": 1.74, "conductance_per_fOhm_m2": 0.4532, "perfect_crystal's_ballistic_conductance_per_fOhm_m2": 2.16, "percent_of_channels_reflected": 79.0, "change_in_the_resistance_on_every_other_k_point_percent": 0.1}, "LAK": {"specific_resistance_fOhm_m2": 2.45, "conductance_per_fOhm_m2": 0.3445, "perfect_crystal's_ballistic_conductance_per_fOhm_m2": 2.22, "percent_of_channels_reflected": 84.5, "change_in_the_resistance_on_every_other_k_point_percent": 0.0}}, "range_across_methods_as_percent_of_their_mean": 33.9, "what_it_adds_to_a_via_of_10_by_10_nm_in_r²SCAN_ohm": 20.8}, "adhesion": {"h-BN | upper Rh": {"work_of_adhesion_J_m2": {"r²SCAN+rVV10": 0.85, "rev-vdW-DF2": 0.74, "vdW-DF-cx": 1.0}, "work_functions_of_the_parted_faces_in_r²SCAN+rVV10_eV": {"lower half": 3.8, "upper half": 5.18}}}, "with_copper_for_comparison": {"Cu(111) | one sheet of h-BN | Cu(111)": {"specific_resistance_fOhm_m2": {"r²SCAN": 11.7, "PBEsol": 9.24, "LAK": 14.3}, "work_of_adhesion_J_m2": {"r²SCAN+rVV10": 0.59, "rev-vdW-DF2": 0.46, "vdW-DF-cx": 0.57}}}, "bonds_and_charges_in_r²SCAN+rVV10": {"lower Rh | h-BN": {"spacing_of_the_two_first_layers_A": 2.68, "their_ranges_of_heights_A": [0.16, 1.2], "pairs_of_the_two_materials": {"Rh-B": {"shortest_A": 2.37, "within_2.71_A": {"per_nm2": 7.2, "mean_A": 2.51}}, "Rh-N": {"shortest_A": 2.15, "within_2.56_A": {"per_nm2": 7.2, "mean_A": 2.28}}}, "atoms_at_the_interface": {"lower Rh": {"Rh": {"atoms": 13, "mean_bader_charge_e": -0.02, "mean_hirshfeld_moment_muB": 0.05}}, "h-BN": {"B": {"atoms": 16, "mean_bader_charge_e": 2.24, "mean_hirshfeld_moment_muB": 0.0}, "N": {"atoms": 16, "mean_bader_charge_e": -2.27, "mean_hirshfeld_moment_muB": 0.0}}}}, "h-BN | upper Rh": {"spacing_of_the_two_first_layers_A": 2.64, "their_ranges_of_heights_A": [1.2, 0.15], "pairs_of_the_two_materials": {"B-Rh": {"shortest_A": 2.28, "within_2.71_A": {"per_nm2": 11.9, "mean_A": 2.55}}, "N-Rh": {"shortest_A": 2.17, "within_2.56_A": {"per_nm2": 8.4, "mean_A": 2.33}}}, "atoms_at_the_interface": {"h-BN": {"B": {"atoms": 16, "mean_bader_charge_e": 2.24, "mean_hirshfeld_moment_muB": 0.0}, "N": {"atoms": 16, "mean_bader_charge_e": -2.27, "mean_hirshfeld_moment_muB": 0.0}}, "upper Rh": {"Rh": {"atoms": 13, "mean_bader_charge_e": -0.02, "mean_hirshfeld_moment_muB": -0.05}}}}, "the leads' deeper relaxed planes": {"lower Rh": {"Rh": {"atoms": 26, "mean_bader_charge_e": 0.02, "mean_hirshfeld_moment_muB": -0.04}}, "upper Rh": {"Rh": {"atoms": 26, "mean_bader_charge_e": 0.02, "mean_hirshfeld_moment_muB": 0.05}}}, "net_bader_charge_e_per_nm2": {"lower Rh": 0.3, "h-BN": -0.5, "upper Rh": 0.2}}, "notes": ["The h-BN is buckled or distorted, with its atoms 0.3 Å from its crystal's sites on average, and up to 0.7 Å.", "r²SCAN+rVV10 found moments of up to 0.5 μB in the stack, 0.6 μB in the lower half and 0.5 μB in the upper half, counting the slab's far faces. The other methods' single points lost them, so those moments may be an artefact of r²SCAN+rVV10."], "structure": {"about": "The relaxed slab. Its first 26 atoms and its next 26 are perfect crystal, which the lower and the upper lead continue.", "cell_A": [[9.8304, 0.0, 0.0], [-4.9152, 8.5134, 0.0], [0.0, 0.0, 36.0]], "atoms_A": [["Rh", 5.293, 4.366, 8.666], ["Rh", 4.537, 6.985, 8.666], ["Rh", 8.696, 1.091, 8.666], ["Rh", -1.89, 3.711, 8.666], ["Rh", -2.647, 6.33, 8.666], ["Rh", 1.512, 0.437, 8.666], ["Rh", 0.756, 3.056, 8.666], ["Rh", 0.0, 5.676, 8.666], ["Rh", -0.756, 8.295, 8.666], ["Rh", 3.403, 2.401, 8.666], ["Rh", 2.647, 5.021, 8.666], ["Rh", 1.89, 7.64, 8.666], ["Rh", 6.049, 1.746, 8.666], ["Rh", 4.159, 5.457, 6.5], ["Rh", 3.403, 8.077, 6.5], ["Rh", 7.562, 2.183, 6.5], ["Rh", 6.806, 4.802, 6.5], ["Rh", -3.781, 7.422, 6.5], ["Rh", 0.378, 1.528, 6.5], ["Rh", -0.378, 4.148, 6.5], ["Rh", -1.134, 6.767, 6.5], ["Rh", 3.025, 0.873, 6.5], ["Rh", 2.269, 3.493, 6.5], ["Rh", 1.512, 6.112, 6.5], ["Rh", 5.671, 0.218, 6.5], ["Rh", 4.915, 2.838, 6.5], ["Rh", 2.928, 0.519, 26.912], ["Rh", 2.171, 3.138, 26.912], ["Rh", 1.415, 5.758, 26.912], ["Rh", 0.659, 8.377, 26.912], ["Rh", 4.818, 2.484, 26.912], ["Rh", 4.062, 5.103, 26.912], ["Rh", 3.306, 7.722, 26.912], ["Rh", 7.465, 1.829, 26.912], ["Rh", 6.709, 4.448, 26.912], ["Rh", -3.878, 7.068, 26.912], ["Rh", 0.281, 1.174, 26.912], ["Rh", -0.475, 3.793, 26.912], ["Rh", -1.231, 6.413, 26.912], ["Rh", -0.853, 7.941, 29.079], ["Rh", 3.306, 2.047, 29.079], ["Rh", 2.55, 4.666, 29.079], ["Rh", 1.793, 7.286, 29.079], ["Rh", 5.952, 1.392, 29.079], ["Rh", 5.196, 4.012, 29.079], ["Rh", 4.44, 6.631, 29.079], ["Rh", 8.599, 0.737, 29.079], ["Rh", 7.843, 3.357, 29.079], ["Rh", -2.744, 5.976, 29.079], ["Rh", 1.415, 0.082, 29.079], ["Rh", 0.659, 2.702, 29.079], ["Rh", -0.097, 5.321, 29.079], ["Rh", 8.699, 1.084, 15.06], ["Rh", -1.885, 3.758, 15.08], ["Rh", -2.632, 6.356, 15.091], ["Rh", 1.516, 0.393, 15.091], ["Rh", 0.709, 3.007, 15.217], ["Rh", -0.03, 5.675, 15.086], ["Rh", -0.703, 8.253, 15.191], ["Rh", 3.404, 2.36, 15.108], ["Rh", 2.562, 5.005, 15.166], ["Rh", 1.914, 7.646, 15.102], ["Rh", 6.091, 1.82, 15.153], ["Rh", 5.306, 4.458, 15.191], ["Rh", 4.528, 7.016, 15.111], ["Rh", 7.561, 2.192, 12.958], ["Rh", 6.783, 4.8, 12.997], ["Rh", -3.795, 7.42, 12.975], ["Rh", 0.382, 1.514, 12.953], ["Rh", -0.348, 4.12, 13.007], ["Rh", -1.124, 6.789, 12.994], ["Rh", 3.04, 0.866, 12.985], ["Rh", 2.269, 3.471, 12.985], ["Rh", 1.522, 6.118, 12.992], ["Rh", 5.687, 0.247, 13.0], ["Rh", 4.911, 2.859, 12.985], ["Rh", 4.127, 5.455, 12.998], ["Rh", 3.403, 8.083, 12.956], ["Rh", 6.433, 3.287, 10.817], ["Rh", 5.676, 5.891, 10.826], ["Rh", -4.914, 8.5, 10.801], ["Rh", -0.748, 2.63, 10.812], ["Rh", -1.507, 5.241, 10.814], ["Rh", -2.266, 7.842, 10.819], ["Rh", 1.89, 1.958, 10.817], ["Rh", 1.126, 4.59, 10.825], ["Rh", 0.367, 7.203, 10.818], ["Rh", 4.539, 1.307, 10.825], ["Rh", 3.776, 3.934, 10.821], ["Rh", 3.013, 6.55, 10.817], ["Rh", 7.184, 0.659, 10.812], ["B", -0.145, 1.619, 17.862], ["B", 7.227, 1.566, 17.642], ["B", 4.774, 1.549, 17.216], ["B", 2.304, 1.593, 17.513], ["B", 1.033, 3.765, 17.437], ["B", -1.388, 3.694, 18.093], ["B", 6.034, 3.737, 17.533], ["B", 3.558, 3.771, 17.151], ["B", 2.344, 5.872, 17.738], ["B", -0.115, 5.823, 18.254], ["B", -2.615, 5.837, 18.353], ["B", 4.801, 5.892, 17.783], ["B", 3.519, 7.991, 18.266], ["B", 1.087, 7.95, 17.762], ["B", -1.353, 8.0, 18.007], ["B", -3.807, 8.044, 18.351], ["N", 1.058, 2.316, 17.449], ["N", 8.431, 2.301, 17.803], ["N", 6.014, 2.286, 17.36], ["N", 3.535, 2.31, 17.259], ["N", 2.311, 4.49, 17.353], ["N", -0.126, 4.39, 18.09], ["N", 7.178, 4.4, 18.144], ["N", 4.819, 4.488, 17.379], ["N", 3.577, 6.591, 17.84], ["N", 1.112, 6.537, 18.067], ["N", -1.357, 6.567, 18.293], ["N", 5.996, 6.59, 18.219], ["N", -0.134, 0.246, 18.22], ["N", 7.224, 0.155, 17.802], ["N", 4.747, 0.109, 17.479], ["N", 2.352, 0.257, 18.088], ["Rh", -0.389, 3.813, 20.378], ["Rh", -1.216, 6.451, 20.456], ["Rh", 2.898, 0.567, 20.368], ["Rh", 2.203, 3.146, 20.489], ["Rh", 1.451, 5.818, 20.438], ["Rh", 0.659, 8.433, 20.511], ["Rh", 4.805, 2.477, 20.489], ["Rh", 4.046, 5.067, 20.496], ["Rh", 3.287, 7.722, 20.516], ["Rh", 7.456, 1.818, 20.502], ["Rh", 6.723, 4.376, 20.397], ["Rh", -3.912, 6.98, 20.426], ["Rh", 0.229, 1.154, 20.4], ["Rh", 0.643, 2.663, 22.548], ["Rh", -0.103, 5.329, 22.589], ["Rh", -0.873, 7.95, 22.59], ["Rh", 3.295, 2.025, 22.583], ["Rh", 2.521, 4.679, 22.591], ["Rh", 1.778, 7.294, 22.638], ["Rh", 5.963, 1.4, 22.619], ["Rh", 5.218, 4.022, 22.582], ["Rh", 4.445, 6.623, 22.624], ["Rh", 8.599, 0.73, 22.627], ["Rh", 7.878, 3.362, 22.577], ["Rh", -2.732, 5.96, 22.598], ["Rh", 1.403, 0.051, 22.577], ["Rh", 1.799, 1.613, 24.752], ["Rh", 1.043, 4.223, 24.758], ["Rh", 0.274, 6.846, 24.767], ["Rh", 4.434, 0.97, 24.759], ["Rh", 3.679, 3.576, 24.763], ["Rh", 2.92, 6.182, 24.768], ["Rh", 7.079, 0.306, 24.776], ["Rh", 6.328, 2.925, 24.756], ["Rh", 5.573, 5.528, 24.764], ["Rh", 4.821, 8.156, 24.765], ["Rh", -0.844, 2.265, 24.758], ["Rh", -1.603, 4.874, 24.757], ["Rh", -2.364, 7.504, 24.756]]}, "run_times": ["r²SCAN+rVV10 relaxation of a bulk crystal, in our DFT code (1 atoms): 9 s on 16 vCPUs (AMD EPYC).", "r²SCAN+rVV10 relaxation of a bulk crystal, in our DFT code (4 atoms): 12 s on 8 vCPUs (AMD EPYC).", "r²SCAN+rVV10 relaxation of the bulk crystals on their common plane lattice, in our DFT code (1 atoms): 29 s on 16 vCPUs (AMD EPYC).", "search for the stack's forms with the learned potentials PET-MAD-XS and PET-MAD, 2 runs (162 atoms): 1,358 to 1,824 s each on 16 vCPUs (AMD EPYC).", "r²SCAN+rVV10 relaxation of the stack, in our DFT code, 5 runs (160 to 162 atoms): 61 to 86 s each on one H200.", "r²SCAN+rVV10 single point of a strained bulk crystal, in our DFT code (1 atoms): 26 s on 16 vCPUs (AMD EPYC).", "r²SCAN+rVV10 single point, in our DFT code, 5 runs (65 to 162 atoms): 78 to 212 s each on one H200.", "r²SCAN+rVV10 relaxation of one of the parted halves, in our DFT code, 4 runs (65 to 97 atoms): 11 to 48 s each on one H200.", "rev-vdW-DF2 relaxation of a bulk crystal, in our DFT code (1 atoms): 10 s on 16 vCPUs (AMD EPYC).", "rev-vdW-DF2 single point, in our DFT code, 3 runs (65 to 162 atoms): 16 to 40 s each on one H200.", "vdW-DF-cx relaxation of a bulk crystal, in our DFT code (1 atoms): 7 s on 16 vCPUs (AMD EPYC).", "vdW-DF-cx single point, in our DFT code, 3 runs (65 to 162 atoms): 16 to 31 s each on one H200.", "r²SCAN transmission in our DFT code (292 atoms): 169 s on one H200.", "PBEsol transmission in our DFT code (292 atoms): 164 s on one H200.", "LAK transmission in our DFT code (292 atoms): 208 s on one H200."]}